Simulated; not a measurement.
{"property": "formation energy and charge levels of a defect in a 2D semiconductor or insulator", "host": "monolayer WSe₂ (2H) under 2% biaxial tension", "formula": "WSe2", "defect": "Co on a site of W", "symbol": "Co_W", "series": ["Atoms on a site of W, in monolayer WSe₂ under 2% biaxial tension, with what is put in changing", "Co_W in monolayer WSe₂, with the biaxial strain changing"], "method": "Plane-wave PAW DFT in our DFT code, on a free-standing monolayer that repeats only in its plane, with no symmetry and no vibrations. r²SCAN+rVV10 made 105 rough relaxations in a cell of 48 sites at one k-point, from different sites, remade bonds, random moves and net spins, and from the lowest neutral shapes among 120 relaxations in a learned potential. The search had no starts from the learned potential PET-MAD. In 3,051 other cases its starts gave a neutral form over 0.1 eV (4% of a typical gap) below the other first starts' in 1.0%, and such a form of another defect in 2.4%. That test covered only neutral states. r²SCAN+rVV10 relaxed the lowest few at each charge in the main cell of 108 sites at Γ, and HSE06, which has no dispersion here, relaxed the lowest few of those, and each charge's shape at the next. r²SCAN+rVV10 also tried HSE06's lowest. rev-vdW-DF2 relaxed only r²SCAN+rVV10's lowest, or failing that HSE06's. Each of these three functionals has its own lattice, which is strained and held. Forces were brought under 0.025 eV/Å. The charges from −2 to +2 were tried. The screened hybrid is a single point on HSE06's structure. It is r²SCAN with a share of exact exchange that follows the sheet's calculated screening, from 6% at short range to 100% at long range. Spin–orbit coupling is only in the values that name it, which are single points with any moment along the normal. Each listed charge's lowest state in the main cell was tested by our DFT code's search for lower electronic states. A charged cell is corrected to a lone defect by our own form of the dielectric-slab correction (after Komsa and others, Phys. Rev. X 4, 031044), with r²SCAN+rVV10's static polarisabilities and the far atoms' potentials.", "lab_check_and_known_error": "This kind missed its lab check for levels, sites and ionisation energies, and passed it for the type of doping. The levels were measured by tunnelling in Mo and W dichalcogenides on substrates, while these sheets are free, and are themselves uncertain by 0.1 to 0.35 eV. With spin–orbit shifts added, HSE06's one-electron levels missed 21 measured depths by 0.30 eV on average (14% of the gap, against a mark of 10%), mostly by being shallower, and ordered 87% of clearly different pairs rightly. Its charge transition levels missed 12 by 0.29 eV (15%), the screened hybrid's by 0.27 (14%), and both ordered only 55% rightly. HSE06 had the measured type of doping in 24 of 26 cases, and the site, shape or spin in 10 of 14, some of them measured on thicker crystals, and two hosts' ionisation energies missed by 3% on average. Before doubtful measurements were set aside those were 25 of 29, 10 of 15 and, for three hosts, 6%. No formation energy was checked against a measurement. In r²SCAN+rVV10, and mostly in Mo and W dichalcogenides, a cell about twice as large moved formation energies and levels by 0.02 eV on average (under 1% of the mean energy or gap), though a shallow carrier's can move by 0.2. In that functional VASP repeated 49 formation energies to 0.02 eV on average (0.7% of their mean size), and 99 levels to under 0.01 eV (0.3% of the gap). In 59 cases from across this kind, a search with three times the starts found an HSE06 state that was over 0.1 eV lower (4% of a typical gap) at 10 of 195 charges, by up to 0.85 eV, though at none in a Mo or W dichalcogenide.", "definitions": "A defect counts as named while its guests stay near their sites and no other atom leaves its own by most of a bond. Other defects of the same atoms, such as swaps, weren't searched in full. Charge transition levels are thermodynamic, between the lowest shapes and spins found at each charge, and include the weakly screened energy of charging a sheet in vacuum. Of the band gaps, only the screened hybrid's and G₀W₀'s have that energy too, so a level just beyond another method's edge (a negative depth) can be inside a free sheet's gap. The screened hybrid's depths can be a few tenths of an eV too large, as its gap is mostly wider than G₀W₀'s and lacks spin–orbit coupling. A substrate or a dielectric would narrow the gap, and make donors and acceptors shallower. A carrier spreads over the cell if its mean weight on the outer half of the atoms is over 60% of that on all. A charge that is only such a carrier isn't counted, and a method that doesn't hold a charge has no value for its levels. A defect that is positive at mid-gap acts as a donor, and one that is negative as an acceptor, while a neutral one may still be a deep trap. There two charges are given where a level lies within 0.1 eV, and a neutral defect's spread carrier counts as given up. The screening length is 2π times the in-plane polarisability. One-electron levels are Kohn–Sham eigenvalues above that method's valence band, aligned by the far atoms with no charge correction. They're among the ten bands on either side of the last filled one, less those that spread over the cell. Without spin or spin–orbit coupling each holds two electrons. HSE06's solid reservoirs have r²SCAN+rVV10's cells, which are scaled to its own minimum unless they hold layers, chains or molecules. In a limit that is rich in one of the host's elements, the monolayer sets the other's, and no further compound is considered. A method in which the monolayer is unstable against its elements has no such limits. Heights count from the bent sheet, and nearest atoms are in Å from the defect's middle, with z along the normal. Moments are Hirshfeld's. A small v is a vacancy.", "notes": ["The functionals differ over magnetic metals, and HSE06 suits them least, so formation energies from metallic Co are less sure, though the levels don't rest on that. In HSE06, r²SCAN+rVV10 and rev-vdW-DF2 that metal has 2.0, 1.7 and 1.6 μB, and a cohesion of 3.2, 4.9 and 5.2 eV an atom.", "Co_W(+1) has its Co 0.16 Å from the site in r²SCAN+rVV10, from which rev-vdW-DF2 starts, against HSE06's 0.01.", "Co_W(0) has opposed moments in HSE06, which favours them, so it may be a broken-symmetry stand-in for the true spin state. Its largest moment is 2.4 μB there, and 2.2 in r²SCAN+rVV10.", "In HSE06 the level to the charge +2 lies well inside the valence band, and isn't listed."], "host_values": {"lattice_constants_Å": {"HSE06": [3.353], "r²SCAN+rVV10": [3.365], "rev-vdW-DF2": [3.37]}, "bonds_in_HSE06_Å": {"W–Se": [2.54]}, "band_gap_eV": {"HSE06": 1.79, "screened hybrid": 2.29, "r²SCAN+rVV10": 1.46, "rev-vdW-DF2": 1.37, "r²SCAN+rVV10 with spin–orbit coupling": 1.17}, "valence_band_from_the_vacuum_eV": {"HSE06": -5.56, "screened hybrid": -5.84, "r²SCAN+rVV10": -5.44, "rev-vdW-DF2": -5.41, "r²SCAN+rVV10 with spin–orbit coupling": -5.17}, "static_screening_length_in_r²SCAN+rVV10_Å": 45.5, "formation_energy_eV_per_formula_unit": {"HSE06": -1.91, "r²SCAN+rVV10": -1.59, "rev-vdW-DF2": -1.45}}, "formation_energy_when_neutral_eV": {"from hcp Co and bcc W": {"HSE06": 3.02, "r²SCAN+rVV10": 3.04, "rev-vdW-DF2": 3.11}, "on the two limits": "They are lower bounds, since a guest's own compounds with the host's elements may form first, which can raise them by several eV.", "W-rich, with Co from hcp Co": {"HSE06": 3.02, "r²SCAN+rVV10": 3.04, "rev-vdW-DF2": 3.11}, "Se-rich, with Co from hcp Co": {"HSE06": 1.12, "r²SCAN+rVV10": 1.45, "rev-vdW-DF2": 1.66}}, "charge_with_the_Fermi_level_at_mid_gap": {"HSE06": "0", "screened hybrid": "0", "r²SCAN+rVV10": "0", "rev-vdW-DF2": "0"}, "charges_stable_within_the_gap": {"HSE06": [1, 0, -1], "screened hybrid": [1, 0, -1]}, "charge_transition_levels": [{"transition": "(+1/0)", "from_the_vacuum_eV": {"HSE06": -5.34, "screened hybrid": -5.33, "r²SCAN+rVV10": -5.26, "rev-vdW-DF2": -4.96, "r²SCAN+rVV10 with spin–orbit coupling": -5.25}, "above_the_valence_band_eV": {"HSE06": 0.22, "screened hybrid": 0.51, "r²SCAN+rVV10": 0.18, "rev-vdW-DF2": 0.45, "r²SCAN+rVV10 with spin–orbit coupling": -0.08}, "below_the_conduction_band_eV": {"HSE06": 1.57, "screened hybrid": 1.78, "r²SCAN+rVV10": 1.28, "rev-vdW-DF2": 0.92, "r²SCAN+rVV10 with spin–orbit coupling": 1.25}}, {"transition": "(0/-1)", "from_the_vacuum_eV": {"HSE06": -4.46, "screened hybrid": -4.43, "r²SCAN+rVV10": -4.43, "rev-vdW-DF2": -4.4, "r²SCAN+rVV10 with spin–orbit coupling": -4.4}, "above_the_valence_band_eV": {"HSE06": 1.1, "screened hybrid": 1.41, "r²SCAN+rVV10": 1.01, "rev-vdW-DF2": 1.01, "r²SCAN+rVV10 with spin–orbit coupling": 0.77}, "below_the_conduction_band_eV": {"HSE06": 0.69, "screened hybrid": 0.88, "r²SCAN+rVV10": 0.45, "rev-vdW-DF2": 0.36, "r²SCAN+rVV10 with spin–orbit coupling": 0.39}}, {"transition": "(-1/-2)", "from_the_vacuum_eV": {"HSE06": -3.54, "screened hybrid": -3.56, "r²SCAN+rVV10": -3.57, "rev-vdW-DF2": -3.53, "r²SCAN+rVV10 with spin–orbit coupling": -3.55}, "above_the_valence_band_eV": {"HSE06": 2.02, "screened hybrid": 2.29, "r²SCAN+rVV10": 1.87, "rev-vdW-DF2": 1.87, "r²SCAN+rVV10 with spin–orbit coupling": 1.62}, "below_the_conduction_band_eV": {"HSE06": -0.23, "screened hybrid": 0.0, "r²SCAN+rVV10": -0.41, "rev-vdW-DF2": -0.5, "r²SCAN+rVV10 with spin–orbit coupling": -0.45}}], "agreement_of_the_methods": "HSE06, r²SCAN+rVV10 and rev-vdW-DF2 agree on the sign of the formation energy from the elements, and span 0.09 eV, or 3% of the largest. HSE06, screened hybrid, r²SCAN+rVV10 and rev-vdW-DF2 agree on its charge at mid-gap. From the vacuum, the 4 functionals' (+1/0) levels span 0.38 eV, or 21% of HSE06's gap. From the vacuum, the 4 functionals' (0/-1) levels span 0.06 eV, or 3% of HSE06's gap. From the vacuum, the 4 functionals' (-1/-2) levels span 0.04 eV, or 2% of HSE06's gap.", "states": [{"charge": 1, "method": "HSE06", "net_spin_μB": 2, "structure": "One Co lies on a site of W, with 6 Se at 2.58 (×4) and 2.61 (×2) Å and 6 W at 3.41 (×2) and 3.42 (×4) Å.", "largest_moments_μB": ["Co 2.36", "W -0.27", "W -0.26", "W -0.14", "W -0.13", "Se 0.09", "Se 0.09"], "Bader_charges_e": ["Co +0.79"], "one_electron_levels_in_the_gap_eV": {"HSE06": ["0.82: up, empty, 62% on W, 34% on Se", "0.86: up, empty, 64% on W, 32% on Se", "1.13: up, empty, 67% on W, 29% on Se, 5% on Co", "0.94 (×2): down, empty, 58% on W, 31% on Se, 11% on Co"], "r²SCAN+rVV10 with spin–orbit coupling": ["0.04: filled", "0.44: empty", "0.48: empty", "0.53: empty", "0.56: empty", "0.69: empty", "0.75: empty", "0.86: empty", "1.05: empty", "1.09: empty"]}, "charge_correction_eV": 0.68, "nearest_atoms": ["Co 0.00 0.00 0.00", "Se 1.73 -1.01 1.62", "Se 1.73 -1.01 -1.62", "Se -1.73 -1.01 -1.62", "Se -1.73 -1.02 1.63", "Se 0.00 2.04 1.63", "Se 0.00 2.04 -1.63", "W 3.40 -0.08 0.00", "W -3.41 -0.08 0.00", "W 1.72 -2.96 0.00", "W -1.72 -2.96 0.00", "W -1.67 3.00 0.00", "W 1.67 3.00 0.00"], "next_states_found": [{"higher_by_eV": {"HSE06": 0.17}, "net_spin_μB": 2, "structure": "One Co lies 0.17 Å sideways from a site of W, with 6 Se at 2.45 (×2), 2.47 (×2) and 2.66 (×2) Å and 3 W at 3.28, 3.32 and 3.35 Å."}, {"higher_by_eV": {"HSE06": 0.27}, "net_spin_μB": 4, "structure": "One Co lies 0.11 Å sideways from a site of W, with 6 Se at 2.57 (×2) and 2.60 (×4) Å and 4 W at 3.36 (×2) and 3.42 (×2) Å."}]}, {"charge": 0, "method": "HSE06", "net_spin_μB": 3, "structure": "One Co lies 0.11 Å sideways from a site of W, with 6 Se at 2.55 (×2) and 2.60 (×4) Å and 4 W at 3.33, 3.38 (×2) and 3.42 Å.", "largest_moments_μB": ["Co 2.40", "W 0.38", "W -0.32", "W 0.29", "W -0.24", "W -0.14", "Se 0.10"], "Bader_charges_e": ["Co +0.81"], "one_electron_levels_in_the_gap_eV": {"HSE06": ["0.03: up, filled, 82% on Se, 11% on Co, 7% on W", "0.12: up, filled, 84% on Se, 9% on Co, 7% on W", "0.28: up, filled, 64% on W, 33% on Se", "1.05: up, empty, 61% on W, 35% on Se", "1.20: up, empty, 66% on W, 29% on Se", "1.17: down, empty, 55% on W, 31% on Se, 13% on Co", "1.33: down, empty, 64% on W, 28% on Se, 7% on Co"], "r²SCAN+rVV10 with spin–orbit coupling": ["0.07 (×2): filled", "0.13: filled", "0.51: empty", "0.59: empty", "0.76: empty", "0.89: empty", "1.05: empty"]}, "nearest_atoms": ["Co 0.00 0.00 0.00", "Se -1.72 -1.10 1.61", "Se -1.72 -1.10 -1.61", "Se -0.03 1.96 -1.64", "Se -0.03 1.96 1.64", "Se 1.70 -1.12 1.62", "Se 1.70 -1.12 -1.62", "W 1.60 2.91 0.00", "W -1.72 2.89 0.00", "W 3.38 -0.19 0.00", "W -3.42 -0.13 0.00", "W -1.74 -3.05 0.00", "W 1.69 -3.08 0.00"], "next_states_found": [{"higher_by_eV": {"HSE06": 0.09}, "net_spin_μB": 1, "structure": "One Co lies 0.08 Å sideways from a site of W, with 6 Se at 2.58 (×4) and 2.61 (×2) Å and 2 W at 3.34 Å. Its moments are opposed (a broken-symmetry state), so this isn't a true gap between multiplets."}, {"higher_by_eV": {"HSE06": 0.32}, "net_spin_μB": 1, "structure": "One Co lies 0.22 Å along the normal and 0.52 Å sideways from a site of W, with 5 Se at 2.35 (×2), 2.39, 2.42 and 2.61 Å and 3 W at 2.99, 3.06 and 3.35 Å. From it, that site's other neighbours are 1 Se at 3.42 Å. Its moments are opposed (a broken-symmetry state), so this isn't a true gap between multiplets."}]}, {"charge": -1, "method": "HSE06", "net_spin_μB": 4, "structure": "One Co lies 0.05 Å sideways from a site of W, with 6 Se at 2.57 (×4) and 2.60 (×2) Å and 3 W at 3.37 (×2) and 3.44 Å.", "largest_moments_μB": ["Co 2.48", "W 0.34", "W 0.33", "W 0.33", "W 0.33", "W -0.30", "W -0.30"], "Bader_charges_e": ["Co +0.84"], "one_electron_levels_in_the_gap_eV": {"HSE06": ["0.25: up, filled, 82% on Se, 11% on Co, 7% on W", "0.28: up, filled, 84% on Se, 9% on Co, 7% on W", "0.47: up, filled, 60% on W, 36% on Se", "0.50: up, filled, 63% on W, 33% on Se", "1.32: up, empty, 66% on W, 30% on Se", "0.23: down, filled, 62% on W, 29% on Se, 9% on Co", "1.49: down, empty, 59% on W, 31% on Se, 10% on Co", "1.54: down, empty, 68% on W, 25% on Se, 7% on Co"], "r²SCAN+rVV10 with spin–orbit coupling": ["0.24 (×3): filled", "0.40: filled", "0.71: empty", "0.96: empty", "1.16: empty"]}, "charge_correction_eV": 0.75, "nearest_atoms": ["Co 0.00 0.00 0.00", "Se 1.77 -1.01 1.61", "Se 1.77 -1.01 -1.61", "Se -1.69 -1.05 1.62", "Se -1.69 -1.05 -1.62", "Se 0.07 2.00 -1.62", "Se 0.07 2.00 1.62", "W -3.36 -0.06 0.00", "W -1.62 2.96 0.00", "W 3.48 -0.04 0.00", "W 1.79 -2.97 0.00", "W -1.71 -2.99 0.00", "W 1.74 2.99 0.00"], "next_states_found": [{"higher_by_eV": {"HSE06": 0.09}, "net_spin_μB": 2, "structure": "One Co lies 0.05 Å sideways from a site of W, with 6 Se at 2.59 Å and 4 W at 3.39 (×2) and 3.45 (×2) Å. Its moments are opposed (a broken-symmetry state), so this isn't a true gap between multiplets."}, {"higher_by_eV": {"HSE06": 0.23}, "net_spin_μB": 6, "structure": "One Co lies on a site of W, with 6 Se at 2.57 (×2) and 2.59 (×4) Å and 4 W at 3.40 (×2) and 3.45 (×2) Å."}]}, {"charge": -2, "method": "HSE06", "net_spin_μB": 5, "structure": "One Co lies on a site of W, with 6 Se at 2.56 (×4) and 2.60 (×2) Å and 4 W at 3.41 (×2) and 3.42 (×2) Å.", "largest_moments_μB": ["Co 2.54", "W 0.43", "W 0.43", "W 0.22", "W 0.20", "Se 0.13", "Se 0.13"], "Bader_charges_e": ["Co +0.85"], "one_electron_levels_in_the_gap_eV": {"HSE06": ["0.41 (×2): up, filled, 82% on Se, 11% on Co, 7% on W", "0.60: up, filled, 59% on W, 37% on Se", "0.65: up, filled, 61% on W, 36% on Se", "0.76: up, filled, 65% on W, 29% on Se, 5% on Co", "0.53: down, filled, 60% on W, 28% on Se, 12% on Co", "1.65: down, empty, 70% on W, 23% on Se, 6% on Co", "1.77: down, empty, 55% on W, 35% on Se, 10% on Co"], "r²SCAN+rVV10 with spin–orbit coupling": ["0.19: filled", "0.39 (×3): filled", "0.56 (×2): filled", "1.10: empty"]}, "charge_correction_eV": 2.94, "nearest_atoms": ["Co 0.00 0.00 0.00", "Se -1.73 -0.98 -1.61", "Se -1.73 -0.98 1.61", "Se 1.73 -0.98 1.61", "Se 1.73 -0.98 -1.61", "Se 0.00 2.04 1.61", "Se 0.00 2.04 -1.61", "W -1.69 -2.95 0.00", "W 1.69 -2.96 0.00", "W -3.42 -0.05 0.00", "W 3.43 -0.05 0.00", "W -1.68 3.03 0.00", "W 1.69 3.03 0.00"], "next_states_found": [{"higher_by_eV": {"HSE06": 0.13}, "net_spin_μB": 3, "structure": "One Co lies 0.07 Å sideways from a site of W, with 6 Se at 2.54 (×2) and 2.60 (×4) Å and 3 W at 3.37 (×2) and 3.41 Å. Its moments are opposed (a broken-symmetry state), so this isn't a true gap between multiplets."}, {"higher_by_eV": {"HSE06": 0.52}, "net_spin_μB": 1, "structure": "One Co lies 0.21 Å along the normal and 0.70 Å sideways from a site of W, with 5 Se at 2.35 (×4) and 2.69 Å and 2 W at 2.85 and 2.87 Å. From it, that site's other neighbours are 1 Se at 3.55 Å."}]}], "lowest_neutral_shapes_of_the_search": [{"method": "r²SCAN+rVV10, roughly, in the small cell", "above_the_lowest_eV": 0.0, "net_spin_μB": 3, "structure": "One Co lies 0.11 Å sideways from a site of W, with 6 Se at 2.52 (×2) and 2.56 (×4) Å and 4 W at 3.31 (×2) and 3.38 (×2) Å."}, {"method": "r²SCAN+rVV10, roughly, in the small cell", "above_the_lowest_eV": 0.08, "net_spin_μB": 1, "structure": "One Co lies 0.26 Å along the normal and 0.54 Å sideways from a site of W, with 5 Se at 2.32, 2.34, 2.37, 2.39 and 2.51 Å and 3 W at 2.94, 3.00 and 3.34 Å. From it, that site's other neighbours are 1 Se at 3.52 Å."}, {"method": "r²SCAN+rVV10, roughly, in the small cell", "above_the_lowest_eV": 0.75, "net_spin_μB": 1, "structure": "One Se lies 1.15 Å inwards and 0.50 Å sideways from a site of Se, with 1 Co at 2.28 Å, 1 Se at 2.41 Å and 2 W at 2.49 and 2.52 Å. One Co lies 0.16 Å along the normal and 0.81 Å sideways from a site of W, with 5 Se at 2.28 and 2.34 (×4) Å and 2 W at 2.76 and 2.78 Å. From it, that site's other neighbours are 1 Se at 3.61 Å. Those two sites are 2.54 Å apart."}], "run_times": ["r²SCAN+rVV10 single point in our DFT code (48 atoms): 22 s on 4 vCPUs (AMD EPYC).", "r²SCAN+rVV10 rough relaxations of the search, up to eight in turn, in our DFT code, 23 runs (48 atoms): 64 to 1,686 s each on 4 vCPUs (AMD EPYC 9755).", "relaxations with a learned potential, and not DFT (48 atoms): 10 s on one shared H100.", "r²SCAN+rVV10 single point in our DFT code, 7 runs (108 atoms): 76 to 318 s each on 16 vCPUs (AMD EPYC, AMD EPYC 9755, Intel Xeon).", "r²SCAN+rVV10 relaxation in our DFT code, 20 runs (108 atoms): 160 to 571 s each on 16 vCPUs (AMD EPYC 9755, Intel Xeon 6975P-C).", "HSE06 single point in our DFT code (108 atoms): 14 s on one H200.", "HSE06 relaxation in our DFT code, 23 runs (108 atoms): 13 to 103 s each on one H100.", "HSE06 search for a lower electronic state in our DFT code, 5 runs (108 atoms): 67 to 150 s each on one H100.", "r²SCAN+rVV10 search for a lower electronic state in our DFT code, 10 runs (108 atoms): 618 to 2,249 s each on 16 vCPUs (AMD EPYC 9755, Intel Xeon 6975P-C).", "screened hybrid single point in our DFT code (108 atoms): 36 s on one H100.", "screened hybrid single point with a search for a lower electronic state in our DFT code, 5 runs (108 atoms): 181 to 215 s each on one H100.", "rev-vdW-DF2 single point in our DFT code (108 atoms): 33 s on 16 vCPUs (AMD EPYC).", "rev-vdW-DF2 relaxation with a search for a lower electronic state in our DFT code, 5 runs (108 atoms): 289 to 389 s each on 16 vCPUs (AMD EPYC 9755, Intel Xeon 6975P-C).", "r²SCAN+rVV10 spin–orbit single point in our DFT code (108 atoms): 15 s on one H100.", "r²SCAN+rVV10 spin–orbit single point with a search for a lower electronic state in our DFT code, 5 runs (108 atoms): 54 to 77 s each on one H100."]}